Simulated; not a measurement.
{"material": "amorphous Sn₄₆In₂₇Al₁₆Zn₁₁ oxide", "nominal_atomic_percent": {"Al": 5.98, "In": 10.09, "O": 62.62, "Sn": 17.2, "Zn": 4.11}, "how_its_cells_were_made": "The learned potential PET-MAD-S 1.6 cooled 6 melts of about 99 atoms (starting temperature 3400 to 3900 K) at 74 to 87 K/ps, with its pressure corrected to DFT's, to 45% of their starting temperature, and then to 300 K in a few ps. VASP, in r²SCAN+rVV10 without spin, then relaxed each glass's atoms and volume at 0 K. Springs kept the hot anions from pairing. So fast a quench leaves more disorder than a real glass has, and the composition may really crystallise or unmix.", "cell": "Number 3 of 6. One cell's values scatter about the glass's.", "atoms_in_the_cell": {"Al": 6, "In": 10, "O": 62, "Sn": 17, "Zn": 4}, "structure": {"method": "A learned potential's quench, last relaxed in r²SCAN+rVV10 by our DFT code.", "cubic_cell_side_angstrom": 10.651, "positions_angstrom": {"Al": [[5.75, 3.1, 6.81], [4.53, 8.93, 7.64], [10.62, 0.6, 8.0], [1.88, 9.35, 9.29], [3.57, 7.59, 10.41], [7.51, 4.76, 0.79]], "In": [[2.2, 9.03, 5.2], [5.48, 9.84, 1.35], [4.58, 4.61, 8.98], [7.51, 10.21, 7.37], [10.08, 4.3, 3.43], [8.53, 2.47, 5.69], [8.22, 5.58, 6.86], [3.22, 1.73, 10.35], [6.93, 2.15, 10.12], [7.8, 9.43, 3.57]], "O": [[6.79, 5.63, 2.25], [9.0, 7.78, 3.24], [8.51, 6.47, 8.68], [10.29, 9.3, 1.21], [9.14, 5.31, 1.46], [3.35, 8.46, 8.8], [6.11, 1.09, 3.34], [4.47, 10.59, 7.02], [8.14, 3.34, 3.61], [9.35, 3.79, 7.21], [8.97, 5.53, 4.84], [2.67, 9.14, 0.39], [7.06, 4.02, 5.99], [2.33, 4.21, 3.51], [10.53, 2.65, 4.85], [6.57, 9.55, 5.36], [3.73, 6.36, 4.21], [4.07, 9.66, 4.37], [1.03, 0.64, 3.2], [7.49, 10.16, 1.62], [4.23, 2.33, 5.94], [0.52, 5.92, 8.16], [5.34, 8.16, 0.03], [0.06, 9.29, 4.71], [6.66, 1.47, 6.36], [8.83, 9.18, 8.8], [3.42, 3.23, 1.19], [0.71, 9.67, 7.91], [3.59, 1.6, 3.39], [1.15, 7.5, 6.22], [5.21, 3.93, 3.88], [8.42, 3.69, 10.22], [0.76, 7.95, 9.7], [6.51, 6.58, 5.19], [8.75, 0.58, 4.15], [2.08, 4.63, 6.44], [5.86, 8.37, 2.86], [0.95, 6.44, 1.17], [6.3, 5.66, 10.23], [2.02, 8.38, 3.09], [1.91, 0.38, 5.78], [0.55, 6.09, 3.72], [3.91, 7.88, 6.37], [5.0, 1.06, 0.67], [4.75, 4.7, 6.81], [0.3, 3.25, 1.86], [3.35, 2.86, 8.62], [9.38, 0.64, 6.73], [10.11, 0.96, 9.62], [6.2, 8.52, 8.03], [1.69, 1.05, 0.91], [9.03, 7.68, 6.47], [0.97, 2.0, 7.5], [6.02, 3.15, 8.56], [8.83, 1.45, 0.99], [8.22, 7.99, 0.39], [3.18, 6.05, 9.34], [3.63, 6.59, 1.28], [0.8, 3.78, 9.71], [6.49, 3.26, 1.2], [2.57, 0.33, 8.98], [7.22, 0.27, 9.45]], "Sn": [[9.75, 7.22, 1.44], [5.01, 2.54, 2.33], [8.8, 10.21, 0.01], [10.17, 7.35, 4.87], [1.98, 2.38, 2.52], [3.61, 4.43, 5.11], [0.6, 3.96, 7.65], [7.02, 7.46, 9.55], [6.99, 4.97, 4.1], [10.1, 2.73, 0.09], [5.18, 0.57, 5.08], [0.01, 0.61, 4.91], [1.46, 9.86, 1.83], [5.13, 7.91, 4.73], [2.91, 1.35, 7.27], [10.25, 7.84, 8.08], [2.29, 6.33, 2.73]], "Zn": [[2.44, 6.48, 7.31], [5.49, 6.77, 1.65], [1.22, 5.79, 10.03], [7.98, 1.62, 2.67]]}}, "density": {"method": "The volume that VASP's r²SCAN+rVV10 gave after the learned potential's quench.", "known_error": "It was 4% from the measured density (root mean square) in 45 oxide glasses and dense films.", "g_per_cm3": 6.3}, "thermal_conductivity": {"method": "Calculated by the harmonic theory of Allen and Feldman, in r²SCAN+rVV10 without spin, by our plane-wave PAW DFT code. That relaxed the cell's atoms again at its volume, to 0.003 eV/Å, and found its force constants by perturbation theory, at 500 eV and Γ. They were interpolated to 4×4×4 wavevectors, with the long-ranged forces of the Born charges. A mode's diffusivity sums its couplings to the others by the heat flux, and we gave that sum's delta function a Gaussian's standard deviation of 1.1 meV, which is four spacings of the lower half of the modes. The modes have Bose–Einstein statistics, and the structure is frozen at every temperature. Anharmonicity, the long free paths of sound waves, any electrons' heat and a film's interfaces are left out.", "known_error": "It usually reads low, and it failed its check on films. For about 55 bulk oxide glasses at room temperature, it gave a median 0.8 of the measured value, and 0.65 to 1.1 for eight in ten. About a quarter of those were measured as diffusivities, which we multiplied by our own heat capacities. For 19 oxide and nitride films the median was 0.8 too, but that range was 0.5 to 1.6, and it predicted the changes between one laboratory's films no better than assuming none. In–Zn and In–Ga–Zn oxides read 0.45 to 0.75, and no oxide of Hf or Zr could be checked. Other temperatures are nearly unchecked, and the cold values can be much lower still, as Si₃N₄'s was at 100 K.", "at_300_k_w_per_m_k": 0.866, "along_x_y_and_z_at_300_k_w_per_m_k": [0.854, 0.875, 0.868], "by_temperature_w_per_m_k": {"100 K": 0.451, "150 K": 0.614, "200 K": 0.728, "250 K": 0.809, "300 K": 0.866, "400 K": 0.935, "500 K": 0.974, "600 K": 0.996}}, "dielectric_response": {"method": "Perturbation theory in r²SCAN+rVV10 by our DFT code, on a shifted 2×2×2 mesh, with the ions' part from the harmonic modes at Γ. One soft mode can dominate that part in a cell.", "known_error": "These weren't themselves checked against measurements. In 356 oxide cells both constants were a median 2% above those of a method in VASP, whose static constant erred by about 25% against measured oxides. That one was 1.6 to 1.8 times too high for five of nine films with much La or Zr, and only 0.4 to 0.6 of the four highest measured constants, those of Nb₂O₅, SrTa₂O₆, LaLuO₃ and a bismuth borate.", "electronic_dielectric_constant": 4.2, "static_dielectric_constant": 15.8, "mean_born_charges_e": {"Al": 2.95, "In": 3.3, "O": -2.08, "Sn": 4.08, "Zn": 2.24}}, "run_times": ["r²SCAN+rVV10 relaxation, perturbation theory with a field and Allen–Feldman sums in our DFT code (99 atoms): 657 s on 16 vCPUs (AMD EPYC)."]}